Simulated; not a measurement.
{"formula": "Sr4CaS5", "space_group": "I4/mmm", "property": "large polarons", "method": {"name": "r²SCAN+rVV10, by Fröhlich's model and Feynman's solution of it, from the band masses, the Born charges and the vibrations at Γ, with the response to a field in r²SCAN", "program": "dft", "known_error": "In our tests on six simple semiconductors and halides, the electrons' coupling lay within 20% of the value that follows from measurements in five (listed by Devreese, arXiv:cond-mat/0004497) and was half of it in CuCl (whose measured phonon we took from memory), and holes, edges of d or f bands and compounds of Pb, Bi or Po weren't tested."}, "notes": ["Masses are in electron masses, at the polar phonons' energy from each band edge, and α is the Fröhlich coupling. The model leaves out short-range forces, which can trap a carrier whatever its α.", "Here k is in the reciprocal vectors of the cell that is given.", "The remaining notes are on the crystal's structure and ground state.", "The gap in r²SCAN+rVV10 is typically 20 to 30% too narrow, by our tests."], "caution": "Some of these results are doubtful; see the notes after them.", "values": {"electron_frohlich_coupling": null, "electron_polaron_binding_meV": null, "electron_polaron_mass_m_e": null, "hole_frohlich_coupling": 2.43, "hole_polaron_binding_meV": 92, "hole_polaron_mass_m_e": 1.5, "mean_longitudinal_polar_phonon_meV": 37}, "structure": {"cell": {"a": 4.214, "c": 29.733}, "sites": [["Sr", "4e", 0, 0, 0.199], ["Sr", "4e", 0, 0, 0.4017], ["Ca", "2a", 0, 0, 0], ["S", "2b", 0, 0, 0.5], ["S", "4e", 0, 0, 0.0969], ["S", "4e", 0, 0, 0.3004]], "relaxed_in": "r²SCAN+rVV10", "starting_structure": "a calculated one from the Alexandria database"}, "ground_state": {"method": "r²SCAN+rVV10", "program": "dft", "energy_above_hull_meV_per_atom": 15, "magnetic_order": "none"}, "notes_on_the_results": {"notes": ["ε∞ is 4.36 and ε₀ is 10.9, and 1/ε∞ − 1/ε₀, as a mean over directions, is 0.137. The longitudinal polar modes that screen most lie at about 37 meV.", "Electrons, at the zone-boundary point k = (0, 0, 1): the conductivity mass is 0.42, and α uses ⟨√m⟩² = 0.46. Summed over the polar modes, α is 1.80, and with a mean phonon of 37 meV the length √(ħ/2mω) is 15.0 Å. The polaron is bound by 67.6 meV, and its mass is 0.61. With the band's anisotropy, the coupling is taken to add to the polaron's mass as α = 2.03 would in a round band. By direction and band, the masses run from about 0.31 to 1.3 or more, so one mass stands for them only roughly. None of these numbers for the electrons counts as a value, since in r²SCAN+rVV10 another valley at the zone-boundary point k = (0.5, 0.5, 0), or a flat stretch of the band, lies within 0.05 eV of their edge, and the model leaves that out.", "Holes, at Γ: the conductivity mass is 0.91, and α uses ⟨√m⟩² = 0.84, over 3 bands. Summed over the polar modes, α is 2.43, and with a mean phonon of 37 meV the length √(ħ/2mω) is 11.1 Å. The polaron is bound by 92.1 meV, and its mass is 1.5. The bands' mixing, which is left out, would make the polaron heavier. By direction and band, the masses run from about 0.26 to 1.6 or more, so one mass stands for them only roughly."]}, "run_times": {"this_property": ["r²SCAN+rVV10 finite-difference Γ-point phonons with their ground state (10 atoms, 81 k-points): 34 s on 16 vCPUs (AMD EPYC).", "r²SCAN DFPT permittivity and Born charges with their ground state (10 atoms, 81 k-points, further k-points of its own for the field's response): 19 s on 16 vCPUs (AMD EPYC).", "r²SCAN+rVV10 single point with band energies, 5 runs (10 atoms, 49 k-points): from 6 s (bands at 3 k-points) to 15 s (bands at 49 k-points) on 4 vCPUs (AMD EPYC), summing to 49 s.", "Together these used 17 vCPU-minutes."]}}